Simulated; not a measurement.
{"formula": "In3AsP2", "space_group": "Cc", "property": "dielectric response", "method": {"name": "r²SCAN perturbation theory for the field, and r²SCAN+rVV10 finite displacements for the vibrations, at 0 K", "program": "dft", "known_error": "In our tests against measurements, in r²SCAN, electronic permittivities of main-group and closed-shell compounds were typically 4% too high (65 crystals), and static ones under 20 were 4% off (85, mostly measured at room temperature)."}, "notes": ["In our tests on crystals that have gaps under 1.5 eV and no Pb or Bi, the electronic permittivity was up to 40% off.", "The indices and the reflectance, at normal incidence, hold well below the gap and above the vibrations, and the polarisability is by Clausius and Mossotti's relation. A single permittivity is a mean over directions, and the single index and the reflectance follow from the mean electronic permittivity. The principal indices are listed lowest first, and the birefringence is their spread.", "Tensors have x along a and y in the plane of a and b, and a Born tensor is that of the atom at its site's listed position, with a row for each direction of the field. An element's sites are numbered in the structure's order.", "The listed frequencies are harmonic, at Γ and transverse, with each degenerate set given once. Stability away from Γ wasn't calculated.", "The static permittivity is for a cell that keeps its shape, so it leaves out any part from a piezoelectric strain."], "caution": "Some of these results are doubtful; see the notes after them.", "values": {"static_permittivity": 13.4, "electronic_permittivity": 10.5, "ionic_permittivity": 2.91, "refractive_index": 3.24, "principal_refractive_indices": [3.239, 3.239, 3.241], "birefringence": 0.003, "reflectance_below_the_gap": 0.279, "electronic_polarisability_Å3_per_formula_unit": 28.7, "static_permittivity_tensor": [[13.4, 0, 0], [0, 13.4, 0], [0, 0, 13.4]], "electronic_permittivity_tensor": [[10.5, 0, 0], [0, 10.5, 0], [0, 0, 10.5]], "born_charges_e": [{"site": "In1", "mean": 2.59, "tensor": [[2.64, 0.01, 0.04], [-0.01, 2.57, -0.01], [0.01, 0.01, 2.56]]}, {"site": "In2", "mean": 2.59, "tensor": [[2.57, -0.03, 0], [-0.06, 2.62, -0.01], [-0.01, 0.06, 2.57]]}, {"site": "In3", "mean": 2.54, "tensor": [[2.5, -0.03, -0.03], [-0.04, 2.54, 0.01], [0, 0.04, 2.58]]}, {"site": "As", "mean": -2.31, "tensor": [[-2.29, -0.01, -0.02], [-0.01, -2.32, 0], [-0.02, 0, -2.32]]}, {"site": "P1", "mean": -2.7, "tensor": [[-2.68, -0.01, -0.01], [-0.03, -2.72, 0.02], [0, 0, -2.69]]}, {"site": "P2", "mean": -2.71, "tensor": [[-2.74, 0, 0.01], [-0.02, -2.68, 0.01], [0.01, -0.01, -2.7]]}], "infrared_active_frequencies_cm-1": [49, 49, 60, 64, 70, 71, 87, 88, 90, 91, 149, 150, 154, 155, 161, 210, 211, 215, 215, 222, 222, 298, 299, 302, 305, 306, 308, 311, 319, 328, 330, 333, 335], "permittivity_that_each_adds": [0.0, 0.0, 0.0, 0.0, 0.0, 0.0, 0.0, 0.0, 0.0, 0.0, 0.0, 0.0, 0.0, 0.0, 0.0, 0.14, 0.13, 0.03, 0.32, 0.15, 0.19, 0.46, 0.53, 0.34, 0.08, 0.13, 0.23, 0.02, 0.02, 0.03, 0.06, 0.03, 0.0], "other_optical_frequencies_cm-1": [], "highest_polar_longitudinal_frequency_cm-1": 340}, "structure": {"cell": {"a": 7.286, "b": 12.624, "c": 7.284, "beta": 109.45}, "sites": [["In", "4a", 0, 0.083, 0], ["In", "4a", 0.0097, 0.2459, 0.5008], ["In", "4a", 0.0118, 0.4124, 0.0086], ["As", "4a", 0.3821, 0.0842, 0.1275], ["P", "4a", 0.3819, 0.2517, 0.6285], ["P", "4a", 0.3825, 0.417, 0.1282]], "relaxed_in": "r²SCAN+rVV10", "starting_structure": "a calculated one from the Alexandria database"}, "ground_state": {"method": "r²SCAN+rVV10", "program": "dft", "energy_above_hull_meV_per_atom": 2, "magnetic_order": "none"}, "notes_on_the_results": {"notes": ["The least direct gap is only 0.74 eV in r²SCAN, whose gaps are usually too narrow, so the electronic permittivity and the figures that follow from it may be too large. In our tests r²SCAN's ε∞ was 7% above measurement in GaAs, but 29% in Cu₂O, whose band edge has d states.", "Of the 2.91 that the ions add to the mean permittivity, 0.53 comes from the vibration at 299 cm⁻¹ (kinetic energy 87% P and 13% In), 0.46 from that at 298 cm⁻¹ (88% P and 12% In) and 0.34 from that at 302 cm⁻¹ (88% P and 12% In). The lowest vibration that adds 0.1 or more is at 210 cm⁻¹ (76% As and 22% In), and adds 0.14. The polar vibrations' mean frequency, weighted by what each adds and taken over inverse squares, is 264 cm⁻¹. That leaves out those under 210 cm⁻¹, which together add only 0.01.", "The lowest optical vibration's kinetic energy is 75% In and 16% As, and the highest one's 89% P and 10% In.", "The remaining notes are on the crystal's structure and ground state.", "At its size, the gap in r²SCAN+rVV10 is typically 20 to 40% too narrow, by our tests, and can be under half the real one."]}, "run_times": {"this_property": ["r²SCAN+rVV10 finite-difference Γ-point phonons with their ground state (12 atoms, 5×5×5 k-mesh): 4.1 min on 16 vCPUs (AMD EPYC).", "r²SCAN DFPT permittivity and Born charges with their ground state (12 atoms, 5×5×5 k-mesh, further k-points of its own for the field's response): 3.8 min on 16 vCPUs (Intel Xeon).", "Together these used 2.1 vCPU-hours."]}}